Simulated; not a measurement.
{"title": "On Rh(111) with an adatom, one Rh atom takes 3 hfac", "sort": "ligands on a metal's adatom", "process": "A model of a step in thermal atomic layer etching. Materials and reagents are varied systematically, so this pair needn't be a known or workable etch.", "surface": "Rh(111) with an adatom. The reacting atom is the added Rh. It starts with 3 Rh as neighbours.", "notation": "Each energy is that of its equation's right side less the left, so it's negative where energy is released. What isn't in square brackets is a gas. hfac is hexafluoroacetylacetonate.", "series": [{"series": "On metals with an adatom, a metal atom takes 3 hfac", "what_changes": "the surface", "here": "Rh(111) with an adatom"}, {"series": "On a face-centred cubic metal's (111) face with an adatom, a metal atom takes 3 hfac", "what_changes": "the metal", "here": "Rh"}, {"series": "On Rh(111) with an adatom, one Rh atom takes 3 of an anionic ligand", "what_changes": "the ligand", "here": "hfac"}, {"series": "On Rh(111) with an adatom, one Rh atom takes one hfac after another", "what_changes": "their number", "here": 3}], "method": {"slab": "The slab was cut from the crystal at r²SCAN+rVV10's lattice, with 3 atomic layers, of which the lowest is held at the bulk's places. One further atom sits where the crystal would go on. For this record DFT relaxed all but the 25 held atoms of the slab's 76 (Rh₇₆), in a periodic cell of 13.39 by 13.39 Å at 60° (1.55 nm²) that is 25 Å high.", "dft": "Plane-wave PAW DFT in our DFT code, with a cutoff of 570 eV (around which the plane waves fade out), a 3×3 mesh of k-points centred on Γ, Gaussian smearing of 0.1 eV and a dipole correction. Each gas is one molecule in a box, at the same cutoff. Structures were converged on r²SCAN+rVV10's own forces, to 0.03 eV/Å unless a doubt says otherwise, by our optimiser, in which a learned potential only chooses the next point. Each energy is then a single point with a search for lower electronic states, magnetic ones included. The values in rev-vdW-DF2 and RPBE are such single points on r²SCAN+rVV10's structures, and not those methods' own minima or saddles. RPBE has no dispersion term, so can put a state that dispersion binds, as it does a large adsorbed molecule, far too high.", "search": "Each changed surface was searched with the potential PET-MAD-S 1.6, learned from r²SCAN without spin, with D3(BJ) added, in 144 to 288 relaxations from random starts, short hot dynamics and ligands placed anew. The lowest forms were then annealed and ranked again by a second learned potential, for further starts. Only forms in which every ligand is whole and bonded to the reacting atom, and no other metal atom has moved by over 1.6 Å, were counted. Each ligand also had to be no more than 0.3 Å further from the adatom than from the terrace. Molecules' shapes and spins were searched with the learned potential OrbMol-v2. DFT relaxed the lowest one or few of each, and its own lowest is given. A lower form may exist.", "crystal": "The bulk crystal is Rh in the space group Fm-3m, relaxed in r²SCAN+rVV10, with a 21×21×21 mesh of k-points."}, "known_errors": ["This sort of step hasn't been checked against measurements on surfaces.", "A search with twice the effort and another seed led DFT to a form of one of the changed surfaces over 0.1 eV lower in 11 of 46 repeated cases (by up to 1.33 eV). Those repeats were made without any deeper search. On halides, slabs with 1.5 to 2.1 times the atoms changed 12 cases' energies by 0.076 eV on average (2.1% of their mean size), and by at most 0.22. VASP, on the same structures and where it found the same total moments, changed 26 cases' energies by 0.035 eV on average (1.3% of their mean size), and by at most 0.18. A finer k-mesh changed 24 cases' energies by 0.007 eV on average (0.2% of their mean size), and by at most 0.08.", "Molecules and crystals passed our check of the changes between like cases, against measured or tabulated enthalpies, which include the vibrations that these energies lack. r²SCAN+rVV10's mean errors, with their shares of the enthalpies' mean size, were 0.17 eV (5%) for 19 sublimations of halides, 0.10 eV (9%) for 13 gaseous dimers and adducts, 0.31 eV (33%) for 9 gas reactions that each exchange two to four F for Cl (half of it from InF₃ alone) and 0.33 eV (35%) for 4 reactions that form gaseous acetylacetonates. In the first two groups its values mostly lie above the enthalpies. On r²SCAN+rVV10's structures the four shares were 4, 8, 50 and 52% in HSE06-D3(BJ); 11, 10, 39 and 46% in rev-vdW-DF2; 43, 42, 41 and 53% in RPBE; 4, 5, 35 and 24% in ωB97M-V.", "Energies are electronic ones, extrapolated to no smearing, with no zero-point, thermal or entropy terms and no spin–orbit coupling. They hold for this slab and coverage, and the slab's size wasn't varied for this case.", "These are differences between minima. No barrier was calculated, nor any decomposition of the ligands, and each gas is the one written molecule, though some would condense or form larger ones."], "doubts": ["Some of these results are doubtful; see the notes after them."], "values": [{"quantity": "energy to take up the last ligand from its acid", "definition": "[the surface with 2 hfac on its Rh atom] + Hhfac → [the surface with 3 hfac on its Rh atom] + 0.5 H₂", "eV": {"r²SCAN+rVV10": -0.92, "rev-vdW-DF2": -0.48, "RPBE": 0.97}, "agreement": "The 2 methods with dispersion agree on the sign, and span 0.44 eV, or 48% of r²SCAN+rVV10's value. RPBE, without dispersion, has the opposite sign to r²SCAN+rVV10."}, {"quantity": "energy for the atom to leave with its ligands", "definition": "[the surface with 3 hfac on its Rh atom] → [the surface without its Rh atom] + Rh(hfac)₃", "eV": {"r²SCAN+rVV10": 4.67, "rev-vdW-DF2": 3.16, "RPBE": -1.98}, "agreement": "The 2 methods with dispersion agree on the sign, and span 1.51 eV, or 32% of r²SCAN+rVV10's value. RPBE, without dispersion, has the opposite sign to r²SCAN+rVV10."}, {"quantity": "energy of the whole removal from this site", "definition": "[the starting surface] + 3 Hhfac → [the surface without its Rh atom] + Rh(hfac)₃ + 1.5 H₂", "eV": {"r²SCAN+rVV10": -1.37, "rev-vdW-DF2": -1.14, "RPBE": -0.24}, "agreement": "The 2 methods with dispersion agree on the sign, and span 0.23 eV, or 17% of r²SCAN+rVV10's value. RPBE, without dispersion, has the same sign as r²SCAN+rVV10."}, {"quantity": "energy of the whole removal from the bulk crystal", "definition": "[one Rh atom's share of the bulk crystal] + 3 Hhfac → Rh(hfac)₃ + 1.5 H₂", "eV": {"r²SCAN+rVV10": 0.22, "rev-vdW-DF2": 0.48, "RPBE": 1.06}, "agreement": "The 2 methods with dispersion agree on the sign, and span 0.26 eV, or 118% of r²SCAN+rVV10's value. RPBE, without dispersion, has the same sign as r²SCAN+rVV10."}], "notes": ["In the search for the surface with 3 hfac on its Rh atom, the learned potential met a form 0.29 eV below its own lowest, in which a ligand broke up or bonded to another atom than a metal's, and which DFT didn't calculate. That form was passed over, so the state may be metastable.", "In rev-vdW-DF2 the atoms' moments differ much from r²SCAN+rVV10's in the starting surface, the surface with 2 hfac on its Rh atom and the surface with 3 hfac on its Rh atom.", "In RPBE the atoms' moments differ much from r²SCAN+rVV10's in the starting surface, the surface with 2 hfac on its Rh atom and the surface with 3 hfac on its Rh atom."], "states": {"about": "All of these are r²SCAN+rVV10's, unless a key names another method. An atom's number is its place in the cell, and a bonded neighbour is any atom within about 1.3 times the sum of the covalent radii. Atoms' moments are Hirshfeld's. Where a molecule has no bound empty level, its LUMO is a state of its box. A d band's centre is taken from 10 eV below the Fermi level to 5 eV above. The dipole is the whole cell's, and is positive where its positive end is on top. Numbers differ from state to state. Positions are those of the reacting atom, its ligands and their bonded neighbours, or of the atoms around a vacancy, with the vacuum along +z.", "each": [{"state": "the starting surface", "formula": "Rh₇₆", "bonded_neighbours_Å": {"Rh76": "Rh63 2.48, Rh64 2.48, Rh68 2.48"}, "bonds_that_tie_it_to_the_surface_Å": {"Rh76": [2.48, 2.48, 2.48]}, "bader_charges_e": {"Rh76": 0.04}, "moments_muB": {"cell": 1.03, "Rh76": 1.15}, "work_function_eV": 4.85, "d_band_centres_from_the_fermi_level_eV": {"Rh76": -1.54}, "cell's_moment_by_method_muB": {"r²SCAN+rVV10": 1.0, "rev-vdW-DF2": 0.0, "RPBE": 0.5}, "dipole_e_Å": 0.24, "positions_Å": "Rh63 8.00 4.62 10.31; Rh64 10.75 4.62 10.31; Rh68 9.38 7.00 10.31; Rh76 9.37 5.41 12.22"}, {"state": "the surface with 2 hfac on its Rh atom", "formula": "Rh₇₆C₁₀H₂O₄F₁₂", "other_starts_relaxed_by_dft_lie_higher_by_eV": [0.01, 0.03], "bonded_neighbours_Å": {"Rh76": "O89 2.04, O103 2.05, O77 2.05, O91 2.06, Rh68 2.61, Rh64 2.64"}, "bonds_that_tie_it_to_the_surface_Å": {"Rh76": [2.61, 2.64]}, "ligands'_bonds_to_metal_atoms_Å": ["hfac: O77–Rh64 2.16, O77–Rh76 2.05, C78–Rh60 2.15, C83–Rh59 2.17, C84–Rh59 2.16, O89–Rh63 2.20, O89–Rh76 2.04", "hfac: O91–Rh68 2.20, O91–Rh76 2.06, C92–Rh72 2.12, C97–Rh73 2.18, C98–Rh73 2.17, O103–Rh69 2.22, O103–Rh76 2.05"], "rise_from_its_starting_place_Å": 0.25, "bader_charges_e": {"Rh76": 0.92, "O77": -1.04, "O89": -1.06, "O91": -1.04, "O103": -1.06, "sum over the ligands": -2.59}, "moments_muB": {"cell": -2.5, "Rh76": 0.33, "O77": 0.02, "O89": 0.0, "O91": 0.03, "O103": 0.0}, "work_function_eV": 5.35, "d_band_centres_from_the_fermi_level_eV": {"Rh76": -1.66}, "dipole_e_Å": -0.18}, {"state": "the surface with 3 hfac on its Rh atom", "formula": "Rh₇₆C₁₅H₃O₆F₁₈", "other_starts_relaxed_by_dft_lie_higher_by_eV": [0.07, 0.21], "bonded_neighbours_Å": {"Rh76": "O77 2.01, O103 2.02, O89 2.04, O91 2.04, O117 2.16, Rh68 2.67, Rh64 2.75"}, "bonds_that_tie_it_to_the_surface_Å": {"Rh76": [2.67, 2.75]}, "ligands'_bonds_to_metal_atoms_Å": ["hfac: O77–Rh68 2.11, O77–Rh76 2.01, C78–Rh72 2.12, C83–Rh73 2.16, C84–Rh73 2.16, O89–Rh69 2.17, O89–Rh76 2.04", "hfac: O91–Rh76 2.04, O103–Rh76 2.02", "hfac: O105–Rh61 2.34, O105–Rh65 2.11, C106–Rh56 2.11, C111–Rh60 2.21, C112–Rh60 2.15, O117–Rh64 2.12, O117–Rh76 2.16"], "rise_from_its_starting_place_Å": 0.4, "bader_charges_e": {"Rh76": 1.16, "O77": -1.01, "O89": -1.04, "O91": -1.09, "O103": -1.12, "O105": -1.02, "O117": -1.07, "sum over the ligands": -3.13}, "moments_muB": {"cell": 3.96, "Rh76": -0.02, "O77": -0.01, "O89": 0.0, "O91": 0.0, "O103": 0.0, "O105": 0.0, "O117": 0.0}, "work_function_eV": 5.2, "d_band_centres_from_the_fermi_level_eV": {"Rh76": -2.13}, "cell's_moment_by_method_muB": {"r²SCAN+rVV10": 4.0, "rev-vdW-DF2": 0.0, "RPBE": 0.0}, "dipole_e_Å": -0.06, "positions_Å": "Rh56 14.73 2.29 10.33; Rh60 12.04 2.29 10.48; Rh61 16.04 4.62 10.30; Rh64 10.77 4.61 10.34; Rh65 13.45 4.67 10.23; Rh68 9.30 6.93 10.24; Rh69 12.06 7.00 10.31; Rh72 8.04 9.27 10.38; Rh73 10.75 9.32 10.47; Rh76 9.97 5.91 12.62; O77 8.55 7.27 12.18; C78 8.59 8.65 12.33; C79 7.60 9.06 13.42; F80 7.49 10.39 13.51; F81 6.38 8.56 13.21; F82 8.01 8.60 14.62; C83 9.92 9.26 12.46; C84 11.19 8.60 12.46; C85 12.27 9.30 13.28; F86 12.21 8.89 14.55; F87 13.52 9.01 12.84; F88 12.15 10.64 13.27; O89 11.48 7.27 12.39; H90 9.91 10.24 12.91; O91 10.11 6.23 14.63; C92 9.22 5.81 15.41; C93 9.48 6.18 16.88; F94 10.47 5.42 17.35; F95 8.41 6.00 17.65; F96 9.86 7.46 16.98; C97 8.07 5.07 15.10; C98 7.72 4.60 13.85; C99 6.39 3.87 13.71; F100 5.53 4.62 12.98; F101 5.80 3.62 14.88; F102 6.55 2.69 13.08; O103 8.35 4.71 12.74; H104 7.40 4.84 15.92; O105 14.50 4.43 12.04; C106 14.38 3.09 12.26; C107 15.40 2.60 13.29; F108 16.65 3.01 13.02; F109 15.10 3.08 14.51; F110 15.42 1.26 13.40; C111 13.05 2.48 12.43; C112 11.74 3.07 12.47; C113 10.73 2.34 13.35; F114 10.61 2.99 14.53; F115 11.06 1.07 13.61; F116 9.48 2.31 12.82; O117 11.48 4.39 12.32; H118 13.11 1.50 12.89"}, {"state": "Hhfac", "formula": "C₅H₂O₂F₆", "bonded_neighbours_Å": {"H1": "O14 1.01"}, "bader_charges_e": {"H1": 0.65, "O14": -1.16}}, {"state": "H₂", "formula": "H₂", "bonded_neighbours_Å": {"H1": "H2 0.74"}, "bader_charges_e": {"H1": 0.0, "H2": 0.0}}, {"state": "the surface without its Rh atom", "formula": "Rh₇₅", "work_function_eV": 5.12, "dipole_e_Å": 0.0}, {"state": "Rh(hfac)₃", "formula": "RhC₁₅H₃O₆F₁₈", "bonded_neighbours_Å": {"Rh1": "O42 1.99, O2 1.99, O16 1.99, O14 1.99, O30 1.99, O28 1.99"}, "bader_charges_e": {"Rh1": 1.54, "O2": -1.09, "O14": -1.09, "O16": -1.09, "O28": -1.09, "O30": -1.09, "O42": -1.09}, "homo_lumo_gap_eV": {"r²SCAN+rVV10": 2.95}, "positions_Å": "Rh1 11.36 9.73 11.09; O2 11.12 9.82 9.12; C3 11.88 9.17 8.34; C4 11.50 9.38 6.87; F5 10.24 8.98 6.67; F6 11.58 10.68 6.55; F7 12.29 8.69 6.04; C8 12.96 8.35 8.65; C9 13.39 8.08 9.95; C10 14.60 7.17 10.16; F11 15.57 7.84 10.78; F12 15.10 6.71 9.00; F13 14.27 6.12 10.92; O14 12.92 8.49 11.04; H15 13.49 7.89 7.84; O16 9.88 11.06 11.25; C17 8.68 10.69 11.34; C18 7.72 11.88 11.48; F19 8.02 12.57 12.59; F20 7.85 12.70 10.43; F21 6.44 11.50 11.56; C22 8.15 9.40 11.32; C23 8.92 8.25 11.21; C24 8.22 6.88 11.19; F25 6.89 6.99 11.29; F26 8.50 6.24 10.05; F27 8.65 6.13 12.21; O28 10.18 8.13 11.12; H29 7.08 9.29 11.40; O30 11.43 9.63 13.08; C31 12.14 10.43 13.75; C32 12.02 10.17 15.26; F33 10.74 10.33 15.64; F34 12.77 11.01 15.98; F35 12.39 8.92 15.54; C36 12.97 11.45 13.30; C37 13.15 11.78 11.96; C38 14.10 12.92 11.59; F39 14.67 13.48 12.67; F40 13.44 13.88 10.94; F41 15.08 12.46 10.80; O42 12.62 11.27 10.94; H43 13.51 12.02 14.04"}]}, "notes_on_the_results": {"doubts": ["r²SCAN makes this metal's bare face weakly magnetic, where RPBE doesn't, so its energies can include a change of that magnetism.", "In the surface with 2 hfac on its Rh atom the ligands come within 2.9 Å of their periodic images, so its energy is that of a crowded layer.", "In the surface with 3 hfac on its Rh atom the ligands come within 2.8 Å of their periodic images, so its energy is that of a crowded layer.", "The program warned of the electronic state or energy of the surface with 2 hfac on its Rh atom (unconfirmed state).", "The program warned of the electronic state or energy of the surface with 3 hfac on its Rh atom (unconfirmed state)."]}, "run_times": ["r²SCAN+rVV10 relaxation in our DFT code, with the learned potential PET-MAD choosing the steps, 7 runs (76 to 118 atoms): 3,401 to 10,939 s each on 32 vCPUs (AMD EPYC, Intel Xeon).", "r²SCAN+rVV10 single point in our DFT code, with a search for lower electronic states, 7 runs (76 to 118 atoms): 2,558 to 6,248 s each on 32 vCPUs (AMD EPYC, Intel Xeon).", "rev-vdW-DF2 single point in our DFT code, with a search for lower electronic states, 3 runs (76 to 118 atoms): 620 to 1,022 s each on 32 vCPUs (AMD EPYC 9755, Intel Xeon).", "RPBE single point in our DFT code, with a search for lower electronic states, 3 runs (76 to 118 atoms): 619 to 1,332 s each on 32 vCPUs (Intel Xeon).", "search for low forms with the learned potential PET-MAD and D3(BJ), 4 runs (75 to 118 atoms): 1,383 to 6,317 s each on 16 vCPUs (AMD EPYC).", "anneals by molecular dynamics, and relaxations with a learned potential, and not DFT, 3 runs (75 to 118 atoms): 72 to 134 s each on one shared H100.", "search for a molecule's low forms with the learned potential OrbMol-v2, 3 runs (2 to 43 atoms): 16 to 1,696 s each on 8 vCPUs (AMD EPYC).", "r²SCAN+rVV10 relaxation of a molecule in our DFT code, with the learned potential OrbMol-v2 choosing the steps, 3 runs (2 to 43 atoms): 10 to 136 s each on 16 vCPUs (AMD EPYC).", "r²SCAN+rVV10 single point of a molecule in our DFT code, with a search for lower electronic states, 2 runs (15 to 43 atoms): 29 to 146 s each on 16 vCPUs (AMD EPYC).", "rev-vdW-DF2 single point of a molecule in our DFT code, with a search for lower electronic states, 2 runs (15 to 43 atoms): 20 to 62 s each on 16 vCPUs (AMD EPYC).", "RPBE single point of a molecule in our DFT code, with a search for lower electronic states, 2 runs (15 to 43 atoms): 13 to 59 s each on 16 vCPUs (AMD EPYC).", "r²SCAN+rVV10 single point of a molecule in our DFT code, with a search for lower electronic states (2 atoms): 37 s on 8 vCPUs (AMD EPYC).", "rev-vdW-DF2 single point of a molecule in our DFT code, with a search for lower electronic states (2 atoms): 16 s on 8 vCPUs (AMD EPYC).", "RPBE single point of a molecule in our DFT code, with a search for lower electronic states (2 atoms): 8 s on 8 vCPUs (AMD EPYC).", "r²SCAN+rVV10 relaxation in our DFT code, with the learned potential PET-MAD choosing the steps (75 atoms): 273 s on 16 vCPUs (AMD EPYC).", "r²SCAN+rVV10 single point in our DFT code, with a search for lower electronic states (75 atoms): 2,600 s on 16 vCPUs (AMD EPYC).", "rev-vdW-DF2 single point in our DFT code, with a search for lower electronic states (75 atoms): 638 s on 16 vCPUs (AMD EPYC).", "RPBE single point in our DFT code, with a search for lower electronic states (75 atoms): 964 s on 16 vCPUs (Intel Xeon).", "r²SCAN+rVV10 single point of the bulk crystal in our DFT code, with a search for lower electronic states (1 atoms): 11 s on 16 vCPUs (Intel Xeon).", "rev-vdW-DF2 single point of the bulk crystal in our DFT code, with a search for lower electronic states (1 atoms): 6 s on 16 vCPUs (AMD EPYC).", "RPBE single point of the bulk crystal in our DFT code, with a search for lower electronic states (1 atoms): 6 s on 16 vCPUs (AMD EPYC)."]}